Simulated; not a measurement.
{"formula": "Cu2ZrTe2Se", "space_group": "C2/m", "property": "Seebeck coefficient against doping and temperature", "of": {"carriers": "electrons"}, "method": {"name": "Boltzmann equation at a constant relaxation time, on HSE06's bands with spin–orbit coupling, as our own script fitted them to its levels and r²SCAN's", "program": "The DFT code and BoltzTraP2 26.3.1", "known_error": "In our tests on 16 doped crystals with gaps under 1 eV in r²SCAN, it missed 66 measured coefficients by 20 μV/K in the median, and nine in ten by under 70. Our checks add no k-points between the lines that a note describes, so a value can occasionally be off by several times what they show, above all where many bands cross near an edge, as in a supercell."}, "notes": ["The undoped values hang on the gap, and the coefficient above all on the assumption that electrons and holes have the same relaxation time. At 300 K they hold only for a perfect crystal, since a real one's defects can outnumber so few carriers.", "Each mass is that of one parabolic band with as many electrons and the same conductivity or Seebeck coefficient. Those are of the electrons alone, and count the undoped crystal's own among them.", "The values without an axis are for grains of all orientations side by side. In so low a symmetry the axes are the conductivity's principal ones, which are found anew at each doping and temperature.", "While one sign of carrier conducts, the coefficient depends on how the relaxation time changes with energy, and not on its length. The second set of values has scattering in proportion to the density of states, which in doped crystals missed measurements by more, nearly always falling short, and sometimes had the wrong sign.", "The highest power factor is sought among the dopings of 10¹⁷ to 10²¹ per cm³ that give the coefficient the carriers' own sign, and leave the Fermi level within 0.5 eV of the gap.", "Doping only moves the Fermi level in the static crystal's bands, which is crude at 10²¹ per cm³. Phonon drag and polarons are left out, and whether the crystal can be so doped or so heated isn't calculated.", "The remaining notes are on the crystal's structure and ground state.", "r²SCAN puts Cu's and Ag's filled d levels too high, so such a compound's gap is typically 0.6 to 1.1 eV too narrow, and can close."], "values": {"net_doping_per_cm3": [1e+18, 1e+19, 1e+20, 1e+21], "seebeck_coefficient_microvolt_per_K": {"300 K": [-510, -313, -132, -15], "600 K": [-538, -394, -202, -46], "900 K": [-4, -371, -244, -77]}, "seebeck_coefficient_with_scattering_by_density_of_states_microvolt_per_K": {"300 K": [-475, -279, -101, -10], "600 K": [-398, -350, -160, -10], "900 K": [211, -236, -196, -23]}, "seebeck_coefficient_by_axis_microvolt_per_K": {"best conducting": {"300 K": [-508, -311, -131, -19], "600 K": [-542, -397, -206, -44], "900 K": [-28, -379, -247, -70]}, "second": {"300 K": [-511, -314, -132, -3], "600 K": [-559, -385, -190, -41], "900 K": [200, -392, -230, -78]}, "third": {"300 K": [-526, -328, -140, 13], "600 K": [-446, -392, -197, -72], "900 K": [-124, -265, -250, -141]}}, "conductivity_over_relaxation_time_1e18_per_ohm_m_s": {"300 K": [0.037, 0.37, 3.7, 26], "600 K": [0.038, 0.36, 3.5, 25], "900 K": [0.17, 0.36, 3.2, 23]}, "conductivity_over_relaxation_time_by_axis_1e18_per_ohm_m_s": {"best conducting": {"300 K": [0.076, 0.76, 7.5, 63], "600 K": [0.078, 0.73, 7.2, 57], "900 K": [0.35, 0.75, 6.7, 50]}, "second": {"300 K": [0.026, 0.26, 2.6, 12], "600 K": [0.026, 0.25, 2.4, 13], "900 K": [0.088, 0.23, 2.0, 12]}, "third": {"300 K": [0.0084, 0.086, 0.94, 4.2], "600 K": [0.01, 0.088, 0.88, 5.0], "900 K": [0.08, 0.099, 0.78, 5.8]}}, "undoped_seebeck_coefficient_microvolt_per_K": {"300 K": 376, "600 K": 160, "900 K": 104}, "undoped_seebeck_coefficient_with_scattering_by_density_of_states_microvolt_per_K": {"300 K": 848, "600 K": 408, "900 K": 264}, "undoped_seebeck_coefficient_by_axis_microvolt_per_K": {"best conducting": {"300 K": 362, "600 K": 145, "900 K": 80}, "second": {"300 K": 812, "600 K": 441, "900 K": 324}, "third": {"300 K": -138, "600 K": -131, "900 K": -83}}, "undoped_conductivity_over_relaxation_time_1e18_per_ohm_m_s": {"300 K": 1.8e-05, "600 K": 0.015, "900 K": 0.18}, "undoped_conductivity_over_relaxation_time_by_axis_1e18_per_ohm_m_s": {"best conducting": {"300 K": 3.6e-05, "600 K": 0.03, "900 K": 0.36}, "second": {"300 K": 9.8e-06, "600 K": 0.0084, "900 K": 0.1}, "third": {"300 K": 7.4e-06, "600 K": 0.0064, "900 K": 0.076}}, "undoped_carriers_of_each_sign_per_cm3": {"300 K": 150000000000000.0, "600 K": 1.5e+17, "900 K": 2e+18}, "fermi_level_above_the_conduction_band_bottom_eV": {"300 K": [-0.09, -0.03, 0.06, 0.3], "600 K": [-0.23, -0.11, 0.03, 0.29], "900 K": [-0.33, -0.22, -0.03, 0.26]}, "conductivity_mass_in_electron_masses": {"300 K": [0.77, 0.77, 0.77, 1.1], "600 K": [0.79, 0.79, 0.8, 1.1], "900 K": [0.87, 0.87, 0.89, 1.2]}, "seebeck_mass_in_electron_masses": {"300 K": [1.1, 1.1, 1.1, 0.5], "600 K": [1.1, 1.1, 1.1, 0.77], "900 K": [null, 1.0, 1.0, 0.89]}, "highest_power_factor_over_relaxation_time_1e10_W_per_m_K2_s": {"300 K": 6.4, "600 K": 15, "900 K": 22}, "doping_at_that_power_factor_per_cm3": {"300 K": 9e+19, "600 K": 2e+20, "900 K": 3e+20}, "seebeck_coefficient_at_that_power_factor_microvolt_per_K": {"300 K": -140, "600 K": -157, "900 K": -170}, "gap_of_these_bands_eV": 0.6}, "structure": {"cell": {"a": 20.004, "b": 4.04, "c": 7.271, "beta": 98.58}, "sites": [["Cu", "4i", 0.0454, 0, 0.1577], ["Cu", "4i", 0.2866, 0, 0.5765], ["Zr", "4i", 0.3583, 0, 0.9504], ["Te", "4i", 0.2496, 0, 0.2191], ["Te", "4i", 0.4184, 0, 0.6298], ["Se", "4i", 0.0812, 0, 0.8535]], "relaxed_in": "r²SCAN", "starting_structure": "a calculated one, made by putting other elements into a structure from the Materials Project or the Crystallography Open Database and relaxing it with the learned potential PET-OMat"}, "ground_state": {"method": "r²SCAN", "program": "dft", "energy_above_hull_meV_per_atom": 0, "magnetic_order": "none"}, "notes_on_the_results": {"notes": ["The bands are r²SCAN's, corrected by a fit to HSE06's own levels at 36 k-points. Near the edges the fit misses a point that is left out of it by about 6 meV, on average.", "The bands have a gap of 0.60 eV, against a gap of 0.24 eV in r²SCAN with spin–orbit coupling. HSE06 was made self-consistent on a thin k-mesh, which can widen a narrow gap by about 0.05 eV.", "Within 0.3 eV of their bottom, the conduction bands have minima at the zone-boundary point k = (0, 0, 0.5) (one valley). Here k is in the reciprocal axes of the conventional cell. Valleys with a barrier of under 15 meV between them count as one. Where two bands cross, the interpolation can make the crossing look like a valley.", "The sums count the calculated bands' states within 1.2 eV of the band edges, with BoltzTraP2's limit on the Fermi function's argument (fd._FD_XMAX) set to 60. For the second set, our script finds the mean squared velocity at each energy in bins of 0.005 meV, on up to eight randomly shifted k-meshes.", "BoltzTraP2 interpolated the bands from 459 k-points that symmetry leaves distinct, and misses further points near the edges by about 1 meV. The crystal's lattice planes lie up to 9.9 Å apart, so each k-point near a band edge was put on a line of 12 across the zone, at right angles to those planes. As a check, the sums were repeated with lines of half as many, and with a Fourier series that is smoother from one line to the next, each time with other random shifts. That changes the given tables of Seebeck coefficients and conductivities by 4% or less, with a coefficient's size taken as at least 86 μV/K and at most 500. A Seebeck mass is also null where the coefficient is under 10 μV/K in size.", "The undoped crystal's own electrons and holes change the coefficient by 10 μV/K or more up to 10¹⁸ per cm³ at 600 K and up to 10¹⁹ at 900 K, and the second set's often at heavier doping and lower temperature too. Those values hang on the gap, and on giving electrons and holes the same relaxation time."]}, "run_times": {"this_property": ["r²SCAN+SOC single point with band energies, 7 runs (12 atoms, 80 k-points): from 29 s (bands at 6 k-points) to 1.7 min (bands at 57 k-points) on 16 vCPUs (Intel Xeon), summing to 7.1 min.", "Gaussian-process model of a hybrid's correction to the bands, 3 runs: 1 to 2 s each on 4 vCPUs (Intel Xeon), summing to 4 s.", "HSE06+SOC single point with band energies, 4 runs (12 atoms, 15 k-points, light settings): from 82 s to 1.9 min (both of those: bands at 6 k-points) on 32 vCPUs (Intel Xeon), summing to 6.5 min.", "r²SCAN+SOC single point with band energies, 3 runs (12 atoms, 80 k-points, bands at 65 k-points): 2.1 min each on 16 vCPUs (Intel Xeon), summing to 6.3 min.", "BoltzTraP2, band interpolation and Boltzmann transport, 3 runs (12 atoms, 10 bands): from 7 s (351 irreducible k-points) to 11 s (459 irreducible k-points) on 4 vCPUs (AMD EPYC), summing to 26 s.", "BoltzTraP2, band interpolation and search for valleys (12 atoms, 10 bands, 270 irreducible k-points): 3 s on 4 vCPUs (AMD EPYC).", "Together these used 7.1 vCPU-hours."]}}